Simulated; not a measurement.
{"formula": "Ca2GaN", "space_group": "Cmcm", "property": "relaxed structure and formation energy", "method": {"name": "r²SCAN", "program": "dft", "known_error": "On compounds other than oxides and halides in our tests, it missed measured formation enthalpies by 0.06 eV per atom and volumes by 1.6% on average. Its competing phases and elements may have used any of our builds. Put on one zero, their energies agreed within 0.13 meV per atom in nine of ten, but about one magnetic run in fifty ended in another state."}, "notes": ["A learned potential took the relaxation's first steps, and DFT finished it. No distortion of lower symmetry was looked for, except any that an order of spins or orbitals brings, so the crystal may be unstable against one.", "The hull is built from a list of measured and predicted phases of these elements, in the same method. Most of those were relaxed by a learned potential and then loosely by DFT, which in a few left the potential's cell as it was.", "The states at the Fermi level are averaged over about 0.1 eV.", "A label such as Ca1 counts that element's sites, in the structure's order.", "The formation energy is relative to fcc Ca, α-Ga and N₂ molecules.", "Our list of phases has no other structure of this formula, so none was compared."], "structure": {"cell": {"a": 3.495, "b": 19.586, "c": 4.751}, "sites": [["Ca", "4c", 0, 0.1142, 0.25], ["Ca", "4c", 0, 0.2819, 0.25], ["Ga", "4c", 0, 0.4686, 0.25], ["N", "4c", 0, 0.6957, 0.25]], "relaxed_in": "r²SCAN", "before_relaxation": {"source": "a calculated one, made by putting other elements into a structure from the Materials Project or the Crystallography Open Database and relaxing it with the learned potential PET-OMat", "space_group": "Cmcm", "cell": {"a": 3.521, "b": 19.653, "c": 4.82}, "sites": [["Ca", "4c", 0, 0.1148, 0.25], ["Ca", "4c", 0, 0.2826, 0.25], ["Ga", "4c", 0, 0.4683, 0.25], ["N", "4c", 0, 0.6961, 0.25]]}}, "values": {"formation_energy_eV_per_atom": -0.77, "energy_above_hull_meV_per_atom": 56, "cohesive_energy_eV_per_atom": 3.72, "band_gap_eV": 0.0, "states_at_fermi_level_per_eV_per_atom": 0.31, "unenhanced_sommerfeld_coefficient_mJ_per_K2_per_mol_of_atoms": 0.72, "density_g_per_cm3": 3.35, "volume_Å3_per_atom": 20.32, "magnetic_order": "none", "dimensions_of_bonding": 3, "is_polar": false, "nearest_neighbours_Å": {"Ca–N": 2.37, "Ga–Ga": 2.67}, "neighbours": {"Ca1": "2 N at 2.37 Å (95° apart), 1 Ca at 3.28 Å and 6 Ga (2 at 3.35 and 4 at 3.37 Å)", "Ca2": "4 N (2 at 2.42 and 2 at 2.43 Å) [CaN₄, with angles of 92, 97 and 159°]", "Ga": "2 Ga at 2.67 Å (125° apart) and 6 Ca (2 at 3.35 and 4 at 3.37 Å)", "N": "6 Ca (2 at 2.37, 2 at 2.42 and 2 at 2.43 Å) [NCa₆ octahedron, angles 83 to 97°]"}, "shortest_distances_of_other_pairs_Å": {"Ca–Ca": 3.2}, "lowest_mixture_of_other_formulas": [{"formula": "Ca2N", "space_group": "R-3m", "share_of_atoms": 0.375, "formation_energy_eV_per_atom": -0.897, "structure_is_from": "the Materials Project"}, {"formula": "Ca5Ga2N4", "space_group": "Cmce", "share_of_atoms": 0.344, "formation_energy_eV_per_atom": -0.931, "structure_is_from": "the Materials Project"}, {"formula": "CaGa2", "space_group": "P6_3/mmc", "share_of_atoms": 0.281, "formation_energy_eV_per_atom": -0.601, "structure_is_from": "the Materials Project"}], "energy_above_that_mixture_meV_per_atom": 56}, "notes_on_the_results": {"notes": ["Through its 2 N, Ca1 shares an edge with 1 Ca, and corners with 8 Ca (Ca–N–Ca 95 to 178°). Through its 4 N, Ca2 shares edges with 5 Ca, and corners with 10 Ca (Ca–N–Ca 92 to 178°). That count leaves out Ga.", "The relaxed crystal is itself among the listed phases, one built by analogy with a form of Ca₂InN.", "No lower state came from starting with parallel or opposed spins. The first, coarse run had moments, which died in the relaxation."]}, "run_times": {"relaxation_and_ground_state": ["The learned potential PET-MAD, first guess at the structure, which DFT may not use (8 atoms): 9 s on 4 vCPUs (Intel Xeon).", "r²SCAN single point, 7 runs (8 atoms): from 6 s (288 k-points, light settings) to 15 s (200 k-points, spin-polarised, light settings) on 4 vCPUs, summing to 83 s.", "r²SCAN single point, 4 runs (16 atoms, spin-polarised, light settings): from 13 s (100 k-points) to 27 s (144 k-points) on 16 vCPUs, summing to 72 s.", "r²SCAN relaxation, 2 runs (8 atoms): 14 s (336 k-points, spin-polarised, 5 steps) and 34 s (560 k-points, 3 steps) on 16 vCPUs (AMD EPYC).", "r²SCAN single point with band energies (8 atoms, 336 k-points, bands at 239 k-points): 12 s on 4 vCPUs (AMD EPYC 9R45).", "Together these used 39 vCPU-minutes."]}}